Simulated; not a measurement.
{"formula": "Ca5Rh2", "space_group": "C2/c", "property": "surface energy and work function", "of": {"face": "(0 0 1)", "terminations": ["Ca, with Ca at 0.55 Å and CaRh at 1.25 Å beneath it as cut", "Ca, with CaRh at 0.70 Å beneath it as cut"]}, "method": {"name": "r²SCAN on a slab", "program": "dft", "known_error": "In our r²SCAN tests, work functions were 0.2 eV too low on average and up to 0.7 (37 faces of 16 crystals), and five elements' mean surface energies within 21% of measurement; compounds' are untested."}, "notes": ["The surface stress is rough: in our test on one face of a metal, it went from 0.8 to 1.9 N/m with the mesh and the thickness.", "The cut breaks 11.5 Ca–Ca (3.45 to 3.69 Å) and 11.5 Ca–Rh (2.84 to 3.04 Å) bonds per nm², for the two new faces together.", "The slab's two sides differ, so its energy and stress are their means, and any pair of numbers is in the order of the terminations.", "The slab is bare and stoichiometric. A learned potential (PET-OMat) chose its cut and starting positions, from which r²SCAN relaxed it, with its middle held. A reconstruction may have been missed, and no other thickness was tried."], "caution": "Some of these results are doubtful; see the notes after them.", "structure": {"cell": {"a": 16.099, "b": 6.487, "c": 7.585, "beta": 97.4}, "sites": [["Ca", "4e", 0, 0.0732, 0.25], ["Ca", "8f", 0.0892, 0.3898, 0.9163], ["Ca", "8f", 0.216, 0.082, 0.3238], ["Rh", "8f", 0.1112, 0.2127, 0.5835]], "relaxed_in": "r²SCAN", "starting_structure": "a calculated one from the Alexandria database", "slab": {"atoms": 56, "thickness_A": 15.0, "surface_cell": {"a": 8.68, "b": 12.63, "gamma": 72.3}}}, "values": {"mean_surface_energy_J_per_m2": 0.75, "work_function_eV": [2.65, 2.68], "mean_tensile_surface_stress_averaged_over_directions_N_per_m": 0.9, "outer_atoms_move_out_from_slab_middle_A": [{"Ca": -0.21}, {"Ca": {"least": -0.6, "greatest": 0.03}}]}, "ground_state": {"method": "r²SCAN", "program": "dft", "energy_above_hull_meV_per_atom": 0, "magnetic_order": "none"}, "notes_on_the_results": {"notes": ["Relaxing forms new Rh–Rh bonds of 2.57 Å, and doubles the face's cell.", "It moves Rh atoms by up to 2.8 Å, so the values are of a face that has rearranged, and may no longer end as it was cut.", "Another cut of this face gives 0.82 J/m², as the mean of its two sides."]}, "run_times": {"this_property": ["The learned potential PET-OMat, first guess at the structure, which DFT may not use (14 atoms): 7 s on 4 vCPUs (Intel Xeon).", "The learned potential PET-OMat, screening and relaxations of candidate slabs, 3 runs (at most 112 atoms): from 75 s (1 face) to 5.8 min (15 faces) on 16 vCPUs (AMD EPYC), summing to 8.7 min.", "r²SCAN relaxation in a fixed cell, 4 runs (cell with vacuum): from 25 s (28 atoms, 30 k-points, 4 steps) to 7.5 min (56 atoms, 15 k-points, 5 steps) on 16 vCPUs, summing to 16 min.", "r²SCAN single point, 5 runs: from 32 s (14 atoms, 648 k-points) to 6.1 min (56 atoms, 35 k-points, cell with vacuum) on 16 vCPUs, summing to 11 min.", "r²SCAN single point, 2 runs: 5 s (28 atoms, 315 k-points) and 8 s (56 atoms, 35 k-points, cell with vacuum) on one H100 GPU.", "Together these used 9.5 vCPU-hours and 14 s of an H100.", "These runs were for 4 cuts of its faces together."]}}